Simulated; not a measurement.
{"material": "Tl(0001) on W₂C(111) (ζ-Fe₂N structure)", "family": "metal films on conducting carbides and nitrides", "design": {"metal": "Tl(0001)", "substrate": "W2C(111)"}, "interface": "Tl(0001) on W₂C(111) (ζ-Fe₂N structure)", "metal_structure": "hcp", "model": "A clean film on a clean face, at 0 K. It is strained to a common cell with at least six of its atoms to a layer, and never to a smaller one or a multiple of that, even where the two lattices match, so it usually meets the face at many different sites. The work of adhesion is the work to part them, or twice the metal's surface energy if that is less. The contact angle follows from it by the Young–Dupré equation.", "method": "r²SCAN+rVV10 with PAW at 450 eV, in the DFT code. The learned potential PET-MAD searched for the face's reconstruction and the film's placing, and DFT relaxed the lowest that it found, with the ceramic's lower half held and the film's outer layers rigid. There is no dipole correction. Each material's crystal and surface energy, and an insulator's band edges, were calculated once beforehand, and aren't among this design's timed runs.", "check_against_measurements": {"summary": "The work of adhesion was compared with published wetting, mostly read at second hand (Samsonov 1980, Xiao 1996, Nicholas 1998, Frage 2002, and others). Nearly all is of liquid drops, whose works were divided by 0.78, the median ratio of the liquids' measured tensions to the calculated surface energies. Only six pairs on these crystals were scored, too few for a verdict. Changes between Ag, Cu, Co and Ni on TiN were 0.89 J/m² off, against 1.68 for predicting none. The one change of substrate was 2.7 J/m² off, against a single doubtful angle for Co on ZrN, so the least change is supported only for a change of metal. On TiN and TiC, Ag, Cu, Co and Sn came out 0.5 to 1.2 J/m² too high. Pairs that reacted in the laboratory or were disputed were left out, though some are allowed here, such as Co on TiC. The angle was not scored, and the height is unchecked. Those six are all on the rock salt structure. Two that were found later, Cu on Mo₂C and Ag on Ti₂SnC, were missed by 0.1 and 0.2 J/m². The second was calculated to wet fully, so its value is just twice silver's surface energy. The other structures are unchecked, as are films of Sb, Bi and compounds.", "properties": {"work of adhesion": {"bar": "missed, with an error in a change of 1.30 J/m² where at most 0.45 was allowed, on 4 independent changes where 8 were needed", "least_change_taken_as_resolved": "1.5 J/m²"}}}, "work_of_adhesion_J_per_m2": 0.94, "work_to_part_J_per_m2": 1.9, "work_to_part_before_sides_relax_J_per_m2": 2.18, "work_to_part_by_PET_MAD_J_per_m2": 1.48, "given_back_as_sides_relax_J_per_m2": {"film": 0.13, "ceramic": 0.14}, "contact_angle_degrees": 0, "metal_surface_energy_J_per_m2": 0.47, "ceramic_surface_energy_mean_of_both_faces_J_per_m2": 3.06, "first_layer_above_highest_ceramic_atom_angstrom": 1.82, "first_layer_to_nearest_ceramic_atom": {"Tl–W": {"least_angstrom": 2.78, "mean_angstrom": 3.0, "film_atoms": 14, "film_atoms_near_the_least": 11, "near_means_within_angstrom": 0.35}, "Tl–C": {"least_angstrom": 2.7, "mean_angstrom": 3.25, "film_atoms": 14, "film_atoms_near_the_least": 5, "near_means_within_angstrom": 0.35}}, "in_the_top_angstrom_of_a_cell_of_the_bare_face": "3 W and 3 C", "area_angstrom2": 147.2, "film_principal_strains": [0.0171, -0.0194], "angle_as_laid_between_film_shortest_in_plane_bond_and_face_shortest_repeat_degrees": 0.0, "k_mesh": [4, 1, 1], "crystals": ["W₂C is indexed in Pbcn, with a = 4.710 Å, b = 6.064 Å, c = 5.195 Å, as DFT relaxed it. It started from the Materials Project's entry mp-2034, which PET-MAD relaxed first."], "structure_relaxed_by_PET_MAD": {"cell_angstrom": [[7.013, 0.0, 0.0], [-2.479, 20.99, 0.0], [0.0, 0.0, 29.686]], "elements": ["W", "W", "W", "W", "W", "W", "C", "C", "C", "C", "C", "C", "W", "W", "W", "W", "W", "W", "C", "C", "C", "C", "C", "C", "W", "W", "W", "W", "W", "W", "W", "W", "W", "W", "W", "W", "W", "W", "W", "W", "W", "W", "C", "C", "C", "C", "C", "C", "W", "W", "W", "W", "W", "W", "C", "C", "C", "C", "C", "C", "W", "W", "W", "W", "W", "W", "W", "W", "W", "W", "W", "W", "W", "W", "W", "W", "W", "W", "C", "C", "C", "C", "C", "C", "W", "W", "W", "W", "W", "W", "C", "C", "C", "C", "C", "C", "W", "W", "W", "W", "W", "W", "W", "W", "W", "W", "W", "W", "Tl", "Tl", "Tl", "Tl", "Tl", "Tl", "Tl", "Tl", "Tl", "Tl", "Tl", "Tl", "Tl", "Tl", "Tl", "Tl", "Tl", "Tl", "Tl", "Tl", "Tl", "Tl", "Tl", "Tl", "Tl", "Tl", "Tl", "Tl", "Tl", "Tl", "Tl", "Tl", "Tl", "Tl", "Tl", "Tl", "Tl", "Tl", "Tl", "Tl", "Tl", "Tl", "Tl", "Tl", "Tl", "Tl", "Tl", "Tl", "Tl", "Tl", "Tl", "Tl", "Tl", "Tl", "Tl", "Tl"], "positions_angstrom": [[0.336, 6.706, 5.623], [4.184, 13.702, 5.623], [1.021, 20.699, 5.623], [2.642, 4.711, 5.773], [-0.522, 11.707, 5.773], [3.327, 18.704, 5.773], [2.204, 1.266, 5.622], [-0.96, 8.263, 5.622], [2.888, 15.26, 5.622], [0.563, 4.571, 5.5], [4.412, 11.567, 5.5], [1.248, 18.564, 5.5], [5.583, 4.457, 6.158], [2.419, 11.454, 6.158], [-0.745, 18.451, 6.158], [0.819, 2.601, 6.373], [4.668, 9.598, 6.373], [1.504, 16.594, 6.373], [4.114, 6.001, 6.308], [0.95, 12.998, 6.308], [-2.213, 19.995, 6.308], [5.733, 2.38, 6.342], [2.569, 9.376, 6.342], [-0.594, 16.373, 6.342], [3.662, 2.369, 6.717], [0.498, 9.366, 6.717], [4.347, 16.362, 6.717], [5.795, 0.372, 6.924], [2.631, 7.369, 6.924], [-0.533, 14.365, 6.924], [1.677, 0.063, 7.44], [5.526, 7.06, 7.44], [2.362, 14.056, 7.44], [0.806, 5.139, 7.73], [4.655, 12.136, 7.73], [1.491, 19.133, 7.73], [3.631, 4.931, 8.267], [0.467, 11.927, 8.267], [4.316, 18.924, 8.267], [5.86, 3.022, 8.517], [2.696, 10.019, 8.517], [-0.468, 17.016, 8.517], [3.779, 2.855, 8.732], [0.615, 9.852, 8.732], [4.464, 16.849, 8.732], [2.195, 6.405, 8.719], [-0.969, 13.402, 8.719], [2.88, 20.398, 8.719], [1.697, 2.727, 8.983], [5.546, 9.723, 8.983], [2.382, 16.72, 8.983], [3.946, 0.824, 9.302], [0.782, 7.821, 9.302], [4.631, 14.818, 9.302], [0.277, 4.201, 9.532], [4.126, 11.198, 9.532], [0.962, 18.195, 9.532], [1.859, 0.703, 9.532], [5.708, 7.7, 9.532], [2.544, 14.696, 9.532], [6.786, 0.554, 9.769], [3.621, 7.556, 9.77], [0.458, 14.553, 9.755], [5.822, 5.64, 10.024], [2.651, 12.632, 10.015], [-0.507, 19.63, 10.031], [1.757, 5.316, 10.498], [-1.416, 12.312, 10.501], [2.438, 19.307, 10.516], [3.965, 3.502, 10.744], [0.785, 10.496, 10.748], [4.635, 17.508, 10.748], [-0.252, 3.155, 11.235], [3.589, 10.161, 11.247], [0.436, 17.152, 11.246], [2.057, 1.257, 11.601], [5.886, 8.27, 11.599], [2.732, 15.26, 11.584], [-0.05, 1.063, 11.816], [3.786, 8.08, 11.827], [0.627, 15.068, 11.801], [-0.005, 3.861, 13.378], [3.802, 10.889, 13.373], [0.651, 17.839, 13.389], [4.836, 0.921, 12.004], [1.661, 7.934, 12.007], [-1.5, 14.928, 11.983], [3.962, 5.974, 12.196], [0.781, 12.976, 12.201], [4.645, 19.945, 12.202], [3.486, 2.39, 12.613], [0.287, 9.38, 12.631], [4.146, 16.366, 12.614], [1.897, 5.946, 12.622], [-1.29, 12.965, 12.622], [2.564, 19.95, 12.66], [-0.189, 5.733, 12.514], [3.622, 12.752, 12.507], [0.469, 19.729, 12.541], [2.027, 3.875, 12.881], [-1.168, 10.882, 12.888], [2.692, 17.868, 12.904], [4.911, 3.685, 13.355], [1.72, 10.667, 13.364], [-1.421, 17.619, 13.349], [0.042, 1.866, 13.68], [3.859, 8.888, 13.706], [0.761, 15.82, 13.687], [4.301, 25.13, 16.092], [7.64, 25.227, 15.766], [6.092, 28.255, 15.192], [3.804, 30.922, 15.711], [9.718, 27.695, 15.005], [7.179, 31.307, 16.203], [5.96, 34.202, 15.123], [3.693, 37.055, 16.074], [9.506, 34.074, 15.384], [7.631, 37.126, 15.51], [5.624, 39.961, 15.83], [6.731, 21.887, 15.1], [9.023, 40.452, 15.462], [9.629, 22.17, 15.569], [4.57, 22.681, 18.528], [8.02, 22.688, 18.465], [6.175, 25.774, 18.704], [4.308, 28.645, 18.197], [9.546, 25.716, 18.736], [7.891, 28.69, 18.3], [5.628, 31.689, 18.831], [3.922, 34.666, 18.508], [9.271, 31.767, 18.643], [7.33, 34.636, 18.18], [5.638, 37.685, 18.64], [3.817, 40.675, 18.597], [9.025, 37.7, 18.673], [7.41, 40.728, 18.566], [4.162, 24.666, 21.428], [7.668, 24.666, 21.428], [5.811, 27.665, 21.428], [3.954, 30.664, 21.428], [9.318, 27.665, 21.428], [7.461, 30.664, 21.428], [5.604, 33.662, 21.428], [3.747, 36.661, 21.428], [9.11, 33.662, 21.428], [7.253, 36.661, 21.428], [5.397, 39.659, 21.428], [6.019, 21.668, 21.428], [8.903, 39.659, 21.428], [9.525, 21.668, 21.428], [4.231, 22.667, 24.186], [7.737, 22.667, 24.186], [5.88, 25.666, 24.186], [4.024, 28.665, 24.186], [9.387, 25.666, 24.186], [7.53, 28.665, 24.186], [5.673, 31.663, 24.186], [3.816, 34.662, 24.186], [9.179, 31.663, 24.186], [7.322, 34.662, 24.186], [5.466, 37.66, 24.186], [3.609, 40.659, 24.186], [8.972, 37.66, 24.186], [7.115, 40.659, 24.186]]}, "structure_relaxed_by_DFT": {"cell_angstrom": [[7.013, 0.0, 0.0], [-2.479, 20.99, 0.0], [0.0, 0.0, 29.686]], "elements": ["W", "W", "W", "W", "W", "W", "C", "C", "C", "C", "C", "C", "W", "W", "W", "W", "W", "W", "C", "C", "C", "C", "C", "C", "W", "W", "W", "W", "W", "W", "W", "W", "W", "W", "W", "W", "W", "W", "W", "W", "W", "W", "C", "C", "C", "C", "C", "C", "W", "W", "W", "W", "W", "W", "C", "C", "C", "C", "C", "C", "W", "W", "W", "W", "W", "W", "W", "W", "W", "W", "W", "W", "W", "W", "W", "W", "W", "W", "C", "C", "C", "C", "C", "C", "W", "W", "W", "W", "W", "W", "C", "C", "C", "C", "C", "C", "W", "W", "W", "W", "W", "W", "W", "W", "W", "W", "W", "W", "Tl", "Tl", "Tl", "Tl", "Tl", "Tl", "Tl", "Tl", "Tl", "Tl", "Tl", "Tl", "Tl", "Tl", "Tl", "Tl", "Tl", "Tl", "Tl", "Tl", "Tl", "Tl", "Tl", "Tl", "Tl", "Tl", "Tl", "Tl", "Tl", "Tl", "Tl", "Tl", "Tl", "Tl", "Tl", "Tl", "Tl", "Tl", "Tl", "Tl", "Tl", "Tl", "Tl", "Tl", "Tl", "Tl", "Tl", "Tl", "Tl", "Tl", "Tl", "Tl", "Tl", "Tl", "Tl", "Tl"], "positions_angstrom": [[0.336, 6.706, 5.623], [4.184, 13.702, 5.623], [1.021, 20.699, 5.623], [2.642, 4.711, 5.773], [-0.522, 11.707, 5.773], [3.327, 18.704, 5.773], [2.204, 1.266, 5.622], [-0.96, 8.263, 5.622], [2.888, 15.26, 5.622], [0.563, 4.571, 5.5], [4.412, 11.567, 5.5], [1.248, 18.564, 5.5], [5.583, 4.457, 6.158], [2.419, 11.454, 6.158], [-0.745, 18.451, 6.158], [0.819, 2.601, 6.373], [4.668, 9.598, 6.373], [1.504, 16.594, 6.373], [4.114, 6.001, 6.308], [0.95, 12.998, 6.308], [-2.213, 19.995, 6.308], [5.733, 2.38, 6.342], [2.569, 9.376, 6.342], [-0.594, 16.373, 6.342], [3.662, 2.369, 6.717], [0.498, 9.366, 6.717], [4.347, 16.362, 6.717], [5.795, 0.372, 6.924], [2.631, 7.369, 6.924], [-0.533, 14.365, 6.924], [1.677, 0.063, 7.44], [5.526, 7.06, 7.44], [2.362, 14.056, 7.44], [0.806, 5.139, 7.73], [4.655, 12.136, 7.73], [1.491, 19.133, 7.73], [3.631, 4.931, 8.267], [0.467, 11.927, 8.267], [4.316, 18.924, 8.267], [5.86, 3.022, 8.517], [2.696, 10.019, 8.517], [-0.468, 17.016, 8.517], [3.779, 2.855, 8.732], [0.615, 9.852, 8.732], [4.464, 16.849, 8.732], [2.195, 6.405, 8.719], [-0.969, 13.402, 8.719], [2.88, 20.398, 8.719], [1.697, 2.727, 8.983], [5.546, 9.723, 8.983], [2.382, 16.72, 8.983], [3.946, 0.824, 9.302], [0.782, 7.821, 9.302], [4.631, 14.818, 9.302], [0.277, 4.201, 9.532], [4.126, 11.198, 9.532], [0.962, 18.195, 9.532], [1.859, 0.703, 9.532], [5.708, 7.7, 9.532], [2.544, 14.696, 9.532], [6.775, 0.575, 9.768], [3.613, 7.574, 9.764], [0.452, 14.574, 9.75], [5.836, 5.644, 10.047], [2.666, 12.636, 10.042], [-0.496, 19.632, 10.056], [1.774, 5.304, 10.486], [-1.401, 12.307, 10.482], [2.457, 19.296, 10.494], [3.981, 3.539, 10.734], [0.799, 10.531, 10.74], [4.652, 17.531, 10.742], [-0.233, 3.168, 11.242], [3.597, 10.175, 11.254], [0.443, 17.161, 11.244], [2.012, 1.275, 11.586], [5.849, 8.288, 11.586], [2.698, 15.277, 11.574], [-0.076, 1.097, 11.817], [3.764, 8.108, 11.828], [0.608, 15.095, 11.797], [-0.06, 3.869, 13.349], [3.769, 10.878, 13.364], [0.608, 17.834, 13.366], [4.811, 0.967, 11.979], [1.642, 7.978, 11.962], [-1.515, 14.968, 11.948], [3.938, 6.012, 12.216], [0.765, 13.006, 12.207], [4.623, 19.989, 12.241], [3.447, 2.424, 12.6], [0.264, 9.412, 12.625], [4.119, 16.395, 12.615], [1.844, 5.986, 12.569], [-1.332, 12.994, 12.572], [2.519, 19.975, 12.593], [-0.244, 5.75, 12.516], [3.587, 12.752, 12.527], [0.43, 19.74, 12.55], [1.998, 3.906, 12.877], [-1.189, 10.902, 12.888], [2.665, 17.885, 12.903], [4.846, 3.71, 13.343], [1.671, 10.691, 13.37], [-1.477, 17.645, 13.357], [0.022, 1.901, 13.697], [3.857, 8.897, 13.712], [0.78, 15.834, 13.682], [4.323, 25.072, 16.038], [7.635, 25.156, 15.732], [6.135, 28.262, 15.126], [3.732, 30.9, 15.667], [9.762, 27.678, 14.972], [7.174, 31.34, 16.136], [5.945, 34.233, 15.074], [3.671, 37.09, 16.018], [9.405, 34.058, 15.41], [7.591, 37.13, 15.501], [5.646, 39.973, 15.778], [6.784, 21.762, 14.91], [9.002, 40.42, 15.418], [9.698, 22.109, 15.671], [4.484, 22.645, 18.496], [7.888, 22.592, 18.305], [6.121, 25.688, 18.62], [4.232, 28.517, 18.151], [9.485, 25.623, 18.591], [7.817, 28.607, 18.238], [5.53, 31.574, 18.682], [3.88, 34.601, 18.411], [9.21, 31.641, 18.552], [7.291, 34.551, 18.271], [5.576, 37.621, 18.545], [3.728, 40.608, 18.418], [8.946, 37.612, 18.553], [7.346, 40.687, 18.529], [4.215, 24.681, 21.275], [7.721, 24.681, 21.275], [5.864, 27.68, 21.275], [4.007, 30.678, 21.275], [9.37, 27.68, 21.275], [7.514, 30.678, 21.275], [5.657, 33.677, 21.275], [3.8, 36.676, 21.275], [9.163, 33.677, 21.275], [7.306, 36.676, 21.275], [5.449, 39.674, 21.275], [6.071, 21.683, 21.275], [8.956, 39.674, 21.275], [9.578, 21.683, 21.275], [4.284, 22.682, 24.034], [7.79, 22.682, 24.034], [5.933, 25.681, 24.034], [4.076, 28.679, 24.034], [9.44, 25.681, 24.034], [7.583, 28.679, 24.034], [5.726, 31.678, 24.034], [3.869, 34.677, 24.034], [9.232, 31.678, 24.034], [7.375, 34.677, 24.034], [5.518, 37.675, 24.034], [3.662, 40.674, 24.034], [9.025, 37.675, 24.034], [7.168, 40.674, 24.034]]}, "work_of_adhesion_is_capped": "The calculated work to part is larger than the metal's own work of cohesion, so the work of adhesion is the latter. The work to part is the interface's, and a margin of under about 0.1 J/m² doesn't settle which would break first.", "run_times": ["search of a film's placings with PET-MAD (164 atoms): 138 s on 16 vCPUs (AMD EPYC).", "r²SCAN+rVV10 relaxation of a slab, 5 runs (56 to 164 atoms): 59 to 382 s each on 16 vCPUs (AMD EPYC)."]}